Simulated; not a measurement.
{"title": "A matched pair for the selective deposition of Mo: MoCl₅, with EtSH as the inhibitor, on TiN(100) and on SiO₂", "precursor": "MoCl₅ [molybdenum pentachloride]", "inhibitor": "EtSH [ethanethiol]", "co-reactant": "H₂ [hydrogen]", "series": ["Selective deposition: each precursor, after EtSH [ethanethiol], on two surfaces. The first is bare TiN(100), and the second is amorphous SiO₂ with 4.1 OH per nm²", "Selective deposition: MoCl₅ [molybdenum pentachloride], after each inhibitor, on two surfaces. The first is bare TiN(100), and the second is amorphous SiO₂ with 4.1 OH per nm²"], "method": "Plane-wave PAW DFT, on periodic slabs. Learned potentials quenched any glass and proposed the poses and paths, and r²SCAN+rVV10 refined the lowest, so it gives the structures, bond lengths and charges. The other functionals' energies are single points on those structures, with hybrids only where the slab has a gap. A lower pose or path may exist, and only a few sorts of first reaction were searched. On a layer those were up to three sorts at what is left of the surface, and one attack on the inhibitor.", "known_errors": "Such calculations failed our test of whether they predict a measured selectivity. A kinetic rule, which we fixed beforehand, turned their energies into a call of growth on one surface, on the other, or with no selectivity. It was right for 22 of 50 published cases (44%), where always saying “no selectivity” is right for 25. Of the 25 selective cases it got 6 and had 3 backwards, and it called 9 of the other 25 selective. Where all the functionals agreed it was right for 19 of 38. On 24 further cases it got 11, as does that same guess. This tests the slabs, the energies and that rule together, and says nothing of any one energy's accuracy. The simpler comparisons of rates that are given here weren't tested themselves, and neither they nor the methods' agreement should be read as a forecast of whether or where a film grows. Each surface is one small, ideal patch, which is taken to stay as it is. A rate is that of the most reactive site that was found, however scarce, so a face with few such sites can seem as reactive as one with many. Steps, grain boundaries, dirt, later reactions, the precursor's decomposition in the gas and the growth of nuclei are left out, so a ratio of first steps' rates isn't a film's selectivity. This method's transition states missed our check against measurements: r²SCAN+rVV10 put 18 of 19, mostly of small molecules on silicon and metals, lower against the gas than experiments do, and was off by 0.38 eV on average (76% of their mean size, or 3.7 decades in a rate at 250 °C), and rev-vdW-DF2 by 0.30 eV (59%). A second check judged r²SCAN+rVV10's mean errors by pass marks that we fixed beforehand. Its measurements are mostly of small molecules, and its desorptions mostly of weakly bound ones, near 200 K. The 55 free-energy barriers to desorption from metals were 22% off, mostly too high, which passes, but is no better than guessing one value for all (rev-vdW-DF2 was 30% off, mostly too low, and misses). Without Au and Ag r²SCAN+rVV10's error is 32%, which would miss. The 31 on bare oxides and graphite were 18% off, which passes (rev-vdW-DF2 was 29% off, and misses). The 20 prefactors of desorption were 1.5 decades off, mostly too high, which only just passes, but is no better than guessing one value for all. The 16 free-energy barriers to a first reaction on metals were 26% off, mostly too low, which misses (rev-vdW-DF2 was 26% off, mostly too low, and misses). The 14 free-energy barriers to a layer's decomposition on metals were 51% off, mostly too high, which misses, and is no better than guessing one value for all (rev-vdW-DF2 was 50% off, and misses). The worst was four times too high, in a perfect layer that left its fragments no free site, and 3 more layers gave no value. The 10 chances that a precursor reacts at a collision were 4.2 decades off, too high in 8, which misses, and is no better than guessing one value for all (rev-vdW-DF2 was 4.0 decades off, too high in 8, and misses). About half of those references are our estimates from the dose that saturates a face, whereas the calculation is for its best site. The 12 chances that H₂ or CH₄ reacts at a collision with a metal were 1.6 decades off, too high in 12, which passes (rev-vdW-DF2 was 1.0 decades off, too high in 10, and passes). The 43 full layers' densities were 27% off, which misses. On metals the outcome was right for 42 of 43 molecules that react on heating, and 18 of 27 that leave whole, which misses. Another 5 of its slowest cases hadn't ended. No rate was checked for a precursor of Mo, Ru or Hf, on a native oxide, or for any precursor on a layer. The SiO₂ slab isn't in its lowest form. The values here count from the slab as it was prepared, unless they say otherwise.", "definitions": "Energies are electronic ones, in eV, with no zero-point term. A binding energy, a top and a reaction energy count from the surface and the molecule apart, and are negative where they lie lower. A reaction's top is its highest saddle, or what stands in for one, and its products may lie higher still. Its barrier is that top above the whole molecule's bound state, as it's given. No barrier was searched between that state and the gas or a path's start, so the desorption barrier is taken as the binding's size. A reaction's values are those of the site where its path was followed, and its product may lie lower at another. A table of the fastest reaction's rates takes each method's own fastest at each temperature. But on a layer each reaction's way in from the gas was followed too, and gives the top where it's the harder step. A layer's loss counts from the intact layer, with any co-reactant apart. It's that of one of the better-held molecules, so a weaker one may go sooner, and the last ones later. A method that has no value for it is given r²SCAN+rVV10's in the fates. Those and the uptakes are a freshly dosed layer's, before any co-reactant. A star marks what is bound to the surface, and ·H a molecule or ligand that has taken up a hydrogen.", "rates": {"about": "Rates are by transition-state theory, from each named method's energies on r²SCAN+rVV10's structures, with a value for each temperature. The spread is the range of the methods' logarithms. rev-vdW-DF2 and optB88-vdW are close kin, so their agreement shows little. Gases are ideal, with their translation, rigid rotation, symmetry number and spin. Calculated vibrations are r²SCAN+rVV10's harmonic ones, of the whole molecule and of the surface's light atoms that it engages. A small imaginary one counts as real, and any under 50 cm⁻¹ is raised to that. Vibrations from the clean face are r²SCAN+rVV10's harmonic ones for the same sort of state without the inhibitor, so they leave out any entropy that crowding takes. Estimated vibrations come from a rule of ours, which turns a gas's rigid motions into soft vibrations and is fitted to calculated ones, so their prefactors are only typical ones. On 919 calculated states, most of them outside that fit, it misses the free energy's thermal part by 12% on average (about 13-fold in a rate at 280 °C), and by far more with bulky ligands, so it's shifted to match a like calculated state where there is one. Every site is taken to cover 0.2 nm², to match the calculated one, to ignore its neighbours and to trap each molecule that strikes it while it's empty. Desorption follows from that by detailed balance. “At once” marks a constant over kT/h, about 10¹³ s⁻¹, where this theory fails and no spread is given. A reaction's rate is how fast an unreacted site is converted for good, if that were its only reaction. A product can fall back until its by-product leaves, or until a further step uses it up, which is assumed to take a second. Only the time that a site spends unreacted is counted, so a rate can exceed that step's. A layer's group that leaves as a molecule counts as lost only once it's in the gas. An H atom that splits off an arriving molecule on a metal is assumed not to return. The rate includes the wait for a molecule, so it can't exceed the collisions, and methods that all reach that limit may still differ on the barrier. Tunnelling, other conformers and a weakly bound molecule's free gliding are left out, so the spread isn't the whole error. These are single steps on an ideal face, and not rates of growth.", "celsius": [250, 400, 550], "pressures_Pa": {"precursor": 10, "inhibitor": 100, "co-reactant": 100}}, "surfaces": {"TiN(100)": {"is": "bare TiN(100)", "work_function_eV": {"r²SCAN+rVV10": 2.79}}, "SiO₂": {"is": "amorphous SiO₂ with 4.1 OH per nm²", "note": "This is one patch of 1.5 nm² of one glass, whose sites differ from each other and from other patches'. It has strained small rings, and hollows about 5 Å deep.", "slab's_band_edges_from_the_vacuum_eV": {"r²SCAN+rVV10": {"highest_filled": -8.15, "lowest_empty": -1.93}, "HSE06-D3(BJ)": {"highest_filled": -9.09, "lowest_empty": -1.75}}}}, "precursor_on_the_clean_surfaces": {"TiN(100)": {"cell": "1.16 nm², 104 atoms before the gas, 3×3 k-points and 510 eV", "whole_molecule": {"held_by": "4 bonds between its Cl and the face's Ti and 1 bond between its Mo and the face's N", "shortest_distances_Å": {"its Cl to the face's Ti": 2.42, "its Mo to the face's N": 2.23}, "its_most_stretched_bond": "Mo–Cl, by 10%", "bader_charge_of_the_bound_molecule_e": -1.43, "binding_energy_eV": {"r²SCAN+rVV10": -6.57, "rev-vdW-DF2": -5.69, "optB88-vdW": -5.89, "spread": "0.88 eV (13%)"}, "vibrations": "calculated", "desorption": {"log10_prefactor_per_second_at_400_C": 18.9, "log10_rate_constant_per_second": {"r²SCAN+rVV10": [-43.1, -29.3, -20.5], "rev-vdW-DF2": [-34.6, -22.7, -15.1], "optB88-vdW": [-36.6, -24.2, -16.4], "spread": [8.5, 6.6]}}}, "fastest_reaction_by_r²SCAN+rVV10_at_400_C": {"equation": "MoCl₅ → MoCl₄* + Cl*", "doubts": ["Some of these results are doubtful; see the notes after them."], "sort": "scission of its Mo–Cl bond", "lengths_at_its_top_Å": {"Mo–Cl, parting": 3.46}, "bader_charge_of_the_gas's_atoms_at_its_end_e": -1.78, "reaction_energy_eV": {"r²SCAN+rVV10": -6.79, "rev-vdW-DF2": -5.97, "optB88-vdW": -6.19, "spread": "0.82 eV (12%)"}, "vibrations": "calculated", "log10_prefactor_per_second_at_400_C": 12.8, "notes_on_the_results": {"doubts": ["By r²SCAN+rVV10 at 400 °C its product mostly falls back, so its rate rests on the assumed further step, and would be higher if that is quicker."]}}}, "SiO₂": {"whole_molecule": {"held_by": "1 bond between its Mo and the face's O and 1 hydrogen bond between its Cl and the face's H", "shortest_distances_Å": {"its Mo to the face's O": 2.28, "its Cl to the face's H": 2.11}, "bader_charge_of_the_bound_molecule_e": -0.04, "binding_energy_eV": {"r²SCAN+rVV10": -1.08, "rev-vdW-DF2": -0.9, "optB88-vdW": -1.18, "HSE06-D3(BJ)": -1.15, "spread": "0.28 eV (26%)"}, "vibrations": "calculated", "desorption": {"log10_prefactor_per_second_at_400_C": 17.6, "log10_rate_constant_per_second": {"r²SCAN+rVV10": [8.3, 10.4, 11.7], "rev-vdW-DF2": [10.0, 11.7, 12.8], "optB88-vdW": [7.4, 9.7, 11.1], "HSE06-D3(BJ)": [7.6, 9.9, 11.3], "spread": [2.6, 2.0, 1.7]}}}, "fastest_reaction_by_r²SCAN+rVV10_at_400_C": {"equation": "O–H* + MoCl₅ → O–MoCl₄* + HCl", "doubts": ["Some of these results are doubtful; see the notes after them."], "sort": "exchange of its Cl with the face's O–H", "lengths_at_its_top_Å": {"O–H, parting": 1.83, "H–Cl, forming": 1.31, "Mo–O, forming": 1.96}, "reaction_energy_with_the_by_product_in_the_gas_eV": {"r²SCAN+rVV10": -0.2, "rev-vdW-DF2": -0.15, "optB88-vdW": -0.4, "HSE06-D3(BJ)": -0.35, "spread": "0.25 eV (125%)"}, "the_same_with_the_product_settled_to_a_lower_form_which_the_rates_do_not_use_eV": {"r²SCAN+rVV10": -0.67, "rev-vdW-DF2": -0.5, "optB88-vdW": -0.65, "HSE06-D3(BJ)": -0.72, "spread": "0.22 eV (33%)"}, "desorption_barrier_of_the_by_product_eV": {"r²SCAN+rVV10": 0.34, "rev-vdW-DF2": 0.31, "optB88-vdW": 0.4, "HSE06-D3(BJ)": 0.37, "spread": "0.09 eV (26%)"}, "vibrations": "calculated", "log10_prefactor_per_second_at_400_C": 13.3, "notes_on_the_results": {"doubts": ["Another proposed path, which might be lower, came to nothing in DFT."]}}, "other_reactions": [{"equation": "MoCl₅ → MoCl₄* + Cl*", "no_result": "DFT followed it, but its top, its product or its rate was unsound, so its values are left out. As calculated it wasn't clearly faster than those that are given, though it might be."}]}}, "inhibitor_on_the_clean_surfaces": {"TiN(100)": {"cell": "1.16 nm², 104 atoms before the gas, 3×3 k-points and 510 eV", "whole_molecule": {"held_by": "1 bond between its S and the face's Ti", "shortest_distances_Å": {"its S to the face's Ti": 2.68}, "bader_charge_of_the_bound_molecule_e": -0.02, "binding_energy_eV": {"r²SCAN+rVV10": -0.85, "rev-vdW-DF2": -0.76, "optB88-vdW": -0.85, "spread": "0.09 eV (11%)"}, "vibrations": "calculated", "desorption": {"log10_prefactor_per_second_at_400_C": 16.2, "log10_rate_constant_per_second": {"r²SCAN+rVV10": [9.3, 10.8, 11.8], "rev-vdW-DF2": [10.2, 12.4], "optB88-vdW": [9.3, 10.9, 11.8]}}}, "fastest_reaction_by_r²SCAN+rVV10_at_400_C": {"equation": "EtSH → SEt* + H*, by S–H scission, with the H going to the face's N", "doubts": ["Some of these results are doubtful; see the notes after them."], "sort": "scission of its S–H bond at the face's N", "lengths_at_its_top_Å": {"S–H, parting": 1.55, "H–N, forming": 1.44}, "bader_charge_of_the_gas's_atoms_at_its_end_e": -0.25, "vibrations": "calculated and estimated", "log10_prefactor_per_second_at_400_C": 13.1, "notes_on_the_results": {"doubts": ["By r²SCAN+rVV10 at 400 °C its H could return within a second, so its rate holds only if that H is carried off."]}}, "other_reactions": [{"equation": "EtSH → SEt* + H*, by S–H scission, on the face's metal atoms"}, {"equation": "EtSH → SH* + C₂H₅*", "notes_on_the_results": {"doubts": ["At 400 °C its product mostly falls back.", "A path with a saddle 0.23 eV lower was passed over, for its poorer product or its other stages."]}}]}, "SiO₂": {"whole_molecule": {"held_by": "2 hydrogen bonds between its S and the face's H", "shortest_distances_Å": {"its S to the face's H": 2.38}, "bader_charge_of_the_bound_molecule_e": 0.08, "binding_energy_eV": {"r²SCAN+rVV10": -0.8, "rev-vdW-DF2": -0.8, "optB88-vdW": -0.97, "HSE06-D3(BJ)": -0.91, "ωB97M-V": -0.79, "spread": "0.18 eV (22%)"}, "vibrations": "calculated", "desorption": {"log10_prefactor_per_second_at_400_C": 15.8, "log10_rate_constant_per_second": {"r²SCAN+rVV10": [9.5, 10.9, 11.8], "rev-vdW-DF2": [9.5, 11.0, 11.8], "optB88-vdW": [7.9, 9.7, 10.8], "HSE06-D3(BJ)": [8.5, 10.1, 11.1], "ωB97M-V": [9.6, 11.0, 11.8], "spread": [1.7, 1.3, 1.0]}}}, "fastest_reaction_by_r²SCAN+rVV10_at_400_C": {"equation": "OH* + EtSH → SEt* + H₂O", "sort": "condensation of its S–H with the face's O–H group", "lengths_at_its_top_Å": {"S–H, parting": 2.23, "Si–O, parting": 1.98, "H–O, forming": 0.97, "Si–S, forming": 2.25}, "reaction_energy_with_the_by_product_in_the_gas_eV": {"r²SCAN+rVV10": 0.5, "rev-vdW-DF2": 0.47, "optB88-vdW": 0.36, "HSE06-D3(BJ)": 0.39, "ωB97M-V": 0.46, "spread": "0.14 eV (28%)"}, "desorption_barrier_of_the_by_product_eV": {"r²SCAN+rVV10": 0.2, "rev-vdW-DF2": 0.06, "optB88-vdW": 0.13, "HSE06-D3(BJ)": 0.06, "ωB97M-V": 0.17, "spread": "0.14 eV (70%)"}, "vibrations": "calculated", "log10_prefactor_per_second_at_400_C": 11.4}, "other_reactions": [{"equation": "EtSH → SEt* + H*, by S–H scission, opening one of the face's Si–O bonds", "notes_on_the_results": {"doubts": ["At 400 °C its product mostly falls back.", "A path with a saddle 0.22 eV lower was passed over, for its poorer product or its other stages."]}}]}}, "inhibitor_layers": {"TiN(100)": {"doubts": ["Some of these results are doubtful; see the notes after them."], "bonds_to_the_face": {"S–Ti": {"for_each_molecule": 1.3, "mean_Å": 2.5}}, "share_of_the_face_hidden_from_above": 0.93, "widest_opening_from_above_Å": 1.2, "widest_opening_with_one_missing_Å": 2.4, "energy_of_adding_the_first_eV": {"r²SCAN+rVV10": -1.4, "rev-vdW-DF2": -1.21, "optB88-vdW": -1.32, "spread": "0.19 eV (14%)"}, "loss_by_heat": {"equation": "2 C₂H₅S* → C₄H₁₀S* + S*", "doubts": ["Some of these results are doubtful; see the notes after them."], "reaction_energy_eV": {"r²SCAN+rVV10": 0.15, "rev-vdW-DF2": 0.21, "optB88-vdW": 0.15, "spread": "0.06 eV (40%)"}, "vibrations": "calculated and estimated", "log10_rate_of_crossing_its_top_per_molecule_per_second": {"r²SCAN+rVV10": [-1.1, 2.1], "rev-vdW-DF2": [-0.5, 2.6, 4.5], "optB88-vdW": [0.3, 3.2]}, "notes_on_the_results": {"doubts": ["By r²SCAN+rVV10 at 400 °C its product mostly falls back, so its rate of crossing is an upper limit on its decomposing by this path.", "Bonds other than its own changed too, and the energies include that.", "In 2 C₂H₅S* → C₄H₁₀S* + S* nothing was followed to the gas. Its products lie where the path ended, which may be far above their lowest places. So the molecule may decompose nearly as fast as it crosses that top.", "The layer is crowded, in that its weakest molecule gains 0.3 eV less than a lone one in r²SCAN+rVV10. Any one molecule's loss can relieve that, so a fast loss may only thin the layer."]}}, "loss_by_H₂": {"equation": "C₂H₅S* + H₂ → EtSH + H*", "doubts": ["An estimate of a top's vibrations is raised by 0.07 eV at 500 K, which is the median excess of the calculated ones in like losses.", "Some of these results are doubtful; see the notes after them."], "reaction_energy_with_the_by_product_in_the_gas_eV": {"r²SCAN+rVV10": 1.62, "rev-vdW-DF2": 1.61, "optB88-vdW": 1.71, "spread": "0.10 eV (6%)"}, "vibrations": "calculated and estimated", "log10_rate_per_molecule_per_second": {"r²SCAN+rVV10": [-7.1, -3.7, -1.7], "rev-vdW-DF2": [-7.0, -3.7, -1.8], "optB88-vdW": [-7.9, -4.4, -2.3], "spread": [0.9, 0.7, 0.6]}, "notes_on_the_results": {"doubts": ["A constrained structure stands in for its transition state, so its rate is rough.", "The layer is crowded, in that its weakest molecule gains 0.3 eV less than a lone one in r²SCAN+rVV10. Any one molecule's loss can relieve that, so a fast loss may only thin the layer."]}}, "notes_on_the_results": {"doubts": ["The program warned of the cell with 10 molecules (density in vacuum)."]}}, "SiO₂": {"no_layer": "No layer was built, since by r²SCAN+rVV10 the whole molecule leaves within a second even at 100 °C, and no reaction that was found would leave a lasting product within an hour at 1 kPa and up to 400 °C."}}, "precursor_on_a_layer_with_one_molecule_missing": {"TiN(100)": {"note": "These take the layer as given, though r²SCAN+rVV10 doesn't show it to stay at 400 or 550 °C.", "cell": "1.78 nm², with 224 atoms in the slab and its layer, 2×2 k-points and a cutoff of 510 eV", "not_searched": ["No further reaction was searched, since in the learned potential the precursor reacts freely with the face itself."], "whole_molecule": {"held_by": "bonding of its Cl to the face's Ti and bonding of its Mo to an inhibitor's S", "shortest_distances_Å": {"its Mo to an inhibitor's S": 2.57, "its Cl to the face's Ti": 2.41}, "height_of_its_Mo_above_the_undisturbed_layer's_highest_heavy_atom_Å": -0.6, "bader_charge_of_the_bound_molecule_e": -1.2, "binding_energy_eV": {"r²SCAN+rVV10": -3.71, "rev-vdW-DF2": -3.04, "optB88-vdW": -3.32, "spread": "0.67 eV (18%)"}, "vibrations": "estimated", "desorption": {"log10_prefactor_per_second_at_400_C": 19.3, "log10_rate_constant_per_second": {"r²SCAN+rVV10": [-15.7, -7.9, -2.9], "rev-vdW-DF2": [-9.2, -2.8, 1.2], "optB88-vdW": [-11.9, -0.5]}}}}}, "comparison": {"about": "These are calculated steps on ideal slabs, and no forecast of whether or where a film grows, even where the methods agree. A rule that we built on such steps called 22 of 50 published cases of selective deposition rightly (44%), where always saying “no selectivity” gets 25. What follows comes from the same states as the rates above. The precursor's uptake is how often an empty site gains it for at least a second. Where the bound molecule stays that long, every collision is assumed to count, less any that a calculated saddle before that state turns back. Otherwise it's the collisions times the chance of its likeliest reaction that leaves its central atom there. It has a range where a product can fall back or carry that atom off, or where the whole molecule, if it ignored its neighbours, would fill most sites but leaves within a second, as the further step that uses that state up takes a second or no time. Where r²SCAN+rVV10 has a by-product leave within that second, its calculated exit is the further step, and gives no range. By our own criterion the inhibitor stays where a lone molecule takes the layer's form within 100 s at 100 Pa, and then can't return to the gas within a second. A form that loses an H to a metal, or an acidic one to a bare metallic nitride's N or a metal's adsorbed O (whose hop to the metal is assumed), stays instead unless it's over 0.2 eV uphill in free energy, with that H adsorbed or gone as H₂ at 0.1 Pa, and always where we lack the H's energy. The layer is then taken to be complete, unless heat removes one of its molecules, or takes one over the top of a scission on a metal (other than a β hydrogen's), within a second, which may only thin it, and the precursor then has no rate. Nor has it where a form that wouldn't last crosses such a top, or loses one of two fragments other than H, sooner than it returns to the gas. Otherwise, where no form stays the surface is taken to be clean, though a few molecules may still break there, and where only another form does, whose layer wasn't calculated, the precursor has no rate. A layer is full by our own cut-off on what a further molecule gains, and a missing molecule's site is as it was before the inhibitor came. Further bonds, cross-links and reactions of a molecule's leftover ligands are left out, and only a few sorts of loss were searched. A form that has given off a by-product is assumed not to return, though on a hydroxylated oxide it might, by taking a neighbouring OH's proton.", "the_inhibitor's_fate": {"TiN(100)": {"r²SCAN+rVV10": ["stays", "thins or decomposes", "thins or decomposes"], "rev-vdW-DF2": ["stays", "thins or decomposes", "thins or decomposes"], "optB88-vdW": ["thins or decomposes", "thins or decomposes", "thins or decomposes"]}, "SiO₂": {"r²SCAN+rVV10": ["reacts too slowly to stay", "reacts too slowly to stay", "reacts too slowly to stay"], "rev-vdW-DF2": ["reacts too slowly to stay", "reacts too slowly to stay", "reacts too slowly to stay"], "optB88-vdW": ["reacts too slowly to stay", "reacts too slowly to stay", "reacts too slowly to stay"], "HSE06-D3(BJ)": ["reacts too slowly to stay", "reacts too slowly to stay", "reacts too slowly to stay"], "ωB97M-V": ["reacts too slowly to stay", "reacts too slowly to stay", "reacts too slowly to stay"]}}, "log10_of_the_precursor's_uptake_on_TiN(100)_over_that_on_SiO₂": {"without the inhibitor": {"r²SCAN+rVV10": [1.0, 1.8, 2.2], "rev-vdW-DF2": [2.0, 2.5, 2.8], "optB88-vdW": [0.0, 0.4, 1.0], "spread": [2.0, 2.1, 1.8]}}, "at_400_C": {"the inhibitor": "By r²SCAN+rVV10, on TiN(100) the inhibitor thins or decomposes, and on SiO₂ it reacts too slowly to stay. On TiN(100) the layer's form lasts only if the H that it loses is carried off. On TiN(100) heat breaks up a better-held molecule of the layer in very roughly 10^-2 s (2 C₂H₅S* → C₄H₁₀S* + S*, +0.2 eV), though its fragments may rejoin. What that leaves can differ from the calculated gap.", "without the inhibitor": "By r²SCAN+rVV10, on TiN(100) the precursor binds by 6.6 eV and stays, and is assumed to be taken up at every collision, which is an upper limit, as any barrier on its way in is left out. On SiO₂ the precursor is taken up by reacting (O–H* + MoCl₅ → O–MoCl₄* + HCl), at about 10^2 s⁻¹. On SiO₂ that reaction may have an easier way than the one that is given, so the rate may be too low. Its calculated uptake is at least tenfold faster on TiN(100) by r²SCAN+rVV10 and rev-vdW-DF2, but within tenfold on the two by optB88-vdW. It's over 1 s⁻¹ on both by all 3 methods."}}, "run_times": {"about": "Measured hours of all the calculations that this pair draws on, most of which other records share. A card is a GPU.", "programs": ["dft", "dft", "PET-MAD-S 1.6.0", "dft-python", "simple-dftd3 1.7"], "r²SCAN+rVV10": {"core_hours": 1743.93}, "rev-vdW-DF2": {"core_hours": 138.27}, "optB88-vdW": {"core_hours": 160.49}, "HSE06-D3(BJ)": {"core_hours": 1.45, "card_hours": 0.1}, "ωB97M-V": {"core_hours": 0.19, "card_hours": 0.08}, "searches, and other runs": {"core_hours": 750.56, "card_hours": 0.19}}}